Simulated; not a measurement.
{"formula": "LaGaAl", "space_group": "P-6m2", "property": "optical response and colour of a metal", "method": {"name": "r²SCAN", "program": "dft", "known_error": "In our tests on 21 metals, its reflectance near 633 nm missed the measured one by 4 percentage points in the median, but by 19 to 28 in copper, TiN and AuAl₂, and in an earlier test by 38 in VN."}, "notes": ["The spectrum is that of independent particles, without local fields or spin–orbit coupling. The free electrons' damping isn't calculated, but taken as 0.1 eV. The transitions between bands are smeared by 0.1 eV, and their lifetimes, which would smooth peaks and dips, are left out.", "A reflectance is a flat surface's at normal incidence, and the colour is that of its mirror reflection in daylight. They and ε are means over polarisations. The film is free-standing and has that mean ε, and the sunlight is AM1.5G. The sphere is far smaller than the wavelength, and a value for a range is a mean over photon energy. The dip is the lowest clear local minimum from 390 to 750 nm, and its place is only rough.", "r²SCAN misplaces the f levels of La, so the transitions from or to them are unreliable.", "The lowest plasmon is taken as the first energy at which ε₁ rises through zero with an ε₂ under 2, or under 5 if that zero is sharp. The strongest peak of energy loss can lie far higher. Over 8 eV ε₁ often grazes zero, so the plasmon can be many eV wide, and another zero could have counted. Its energy hasn't been tested against measurement."], "structure": {"cell": {"a": 4.358, "c": 4.505}, "sites": [["La", "1a", 0, 0, 0], ["Ga", "1d", "1/3", "2/3", 0.5], ["Al", "1f", "2/3", "1/3", 0.5]], "relaxed_in": "r²SCAN", "starting_structure": "a calculated one from the Alexandria database"}, "values": {"unscreened_plasma_energy_of_free_electrons_eV": 3.77, "least_unscreened_plasma_energy_over_polarisations_eV": 3.33, "polarisation_of_plasmon_and_onset": "across c", "lowest_plasmon_eV": 12.78, "interband_onset_eV": null, "reflectance_percent": {"450 nm": 48, "550 nm": 45, "633 nm": 45, "650 nm": 46}, "permittivity_at_633_nm": {"ε1": 4.6, "ε2": 15}, "dip_in_reflectance": {"wavelength_nm": 580, "reflectance_percent": 44}, "interband_ε2": {"0.5 eV": 9.2, "0.75 eV": 12, "1 eV": 14, "1.25 eV": 18, "1.5 eV": 20, "2 eV": 15, "3 eV": 14, "5 eV": 8.6}, "colour_CIELAB": {"L*": 73, "a*": 1, "b*": -3, "C*": 4}, "sunlight_absorbed_by_an_opaque_piece_percent": 51, "daylight_through_a_10_nm_film_percent": 28, "width_of_hyperbolic_range_eV": 0.0, "absorption_of_a_small_sphere_in_water_um2_per_um3": {"400 to 700 nm": 14, "700 to 1350 nm": 5.4}, "mean_interband_ε2_from_800_to_2500_nm": 15}, "ground_state": {"method": "r²SCAN", "program": "dft", "energy_above_hull_meV_per_atom": 0, "magnetic_order": "none"}, "notes_on_the_results": {"notes": ["The free electrons' plasma energy is 3.77 eV (4.0 across c and 3.3 along c). The plasmon is given for light polarised across c, where the crystal conducts best. That polarisation's ε₁ first rises through zero at 0.73 eV, but with an ε₂ of 17 that is too damped to count as a plasmon. The lowest zero that is sharp, or has little loss, is the plasmon at 12.78 eV.", "Up to 8 eV, the mean ε₂ of the transitions between bands has local peaks of 21 at 1.4 eV, 17 at 2.6 eV and 11 at 4.7 eV. For light polarised across c, the ε₂ of the transitions between bands is already over 1 at 0.3 eV, the lowest energy that is looked at, so no onset is given. A clear window, in which it stays under 1 just above the plasmon, is looked for only where the plasmon lies under 5 eV.", "The absorption of a small sphere of it in water has no strong, clear peak between 0.5 and 5 eV, but rises to 61 μm² per μm³ by 5 eV. The sphere's plasmon needs ε₁ near −3.5 and a small ε₂.", "From 2.77 eV to 4.06 eV, ε₁ is negative for one polarisation and positive for another, and that is the widest of several such stretches. But to count as hyperbolic it has to be larger in size than ε₂ in both, and no such range is 0.05 eV wide. Within that stretch it comes nearest at 3.57 eV, where ε is −3.3 + 12i across c and 3.4 + 12i along c."]}, "run_times": {"this_property": ["r²SCAN single point with independent-particle optics (3 atoms, 10×10×10 k-mesh, 48 bands, k·p interpolation between the k-points): 27 s on 4 vCPUs (AMD EPYC)."]}}